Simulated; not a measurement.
{"subject": "a clean grain boundary", "material": "Rh (fcc)", "boundary": "Σ29 (730)[001] symmetric tilt boundary", "method": "Plane-wave PAW DFT in our DFT code, at 0 K, without vibrations or spin–orbit coupling. The cell is a periodic bicrystal of 96 atoms, with two equivalent boundaries about 12 Å apart. r²SCAN relaxed its atoms (to 0.01 eV/Å, from a shaken start in place of the program's test for saddles) and its third vector, with the other two held at r²SCAN's bulk lattice. The boundary's energy is the bicrystal's excess over the perfect crystal, on the same k-points in the plane. The work of separation is the energy to part one boundary into two faces in the same repeat, so it has no plastic work and no larger reconstruction. The faces are as the cut leaves them, and may keep part of the boundary. r²SCAN relaxed the faces on a coarser mesh, and their energy is on the bicrystal's. The values in PBEsol and RPBE are single points on r²SCAN's structures, scaled evenly to each method's own bulk volume. The bicrystal's mesh has 72 k-points, a Gaussian smearing of 0.15 eV is extrapolated to none, and the smooth cutoff's middle is 450 eV in r²SCAN, 450 eV in PBEsol and 450 eV in RPBE. The search for lower electronic states was on for these energies.", "search": "Potentials only proposed the structures. 1,185 trials, many with annealing, varied the grains' slide and the boundary's number of atoms, in repeats of up to 2 coincidence cells. Most ran on the learned potential NEP89, and the learned potential PET-MAD ranked the best. The first two searches, which were independent, ended on the same energy. r²SCAN relaxed 5 candidates, and this is the lowest that ended soundly, or the simplest within 0.003 J/m² plus 0.7% of it. The cut is the weakest that the potential found among 83 flat and wavy ones, with the two weakest compared in r²SCAN.", "lab_check": "This sort missed its lab check, of clean boundaries in metals. The median of three of our higher-energy boundaries stood for a polycrystal. The energies were measured hot, and ours are at 0 K. Works of separation are unchecked.", "our_tests": "These are of samples from all our crystals. Of 62 boundaries searched again, about three times as long and from other seeds, 4 fell by 3 to 5% in energy and no other by over 1%. In 30, grains 1.7 times as thick changed the energy by 1.3% on average (at most 6.5%), and the excess volume by 0.03 Å (10% of its mean). Relaxing 13 again, with no symmetry and the program's own tolerances and test for saddles, left 12 within 0.5%, while one grain of the other transformed. On six, VASP's r²SCAN was within 3% of our DFT code's in the work of separation, and in the energy within 4%, or 0.003 J/m² for a twin of 0.02.", "geometry": {"relation": "The upper grain is the lower one turned by 180° about the boundary's normal.", "disorientation_deg": 43.6, "lower_grain's_directions": {"x": "[001]", "y": "[3-70]"}, "r²SCAN_lattice_constants_A": [3.801, 3.801, 3.801], "in_series": ["symmetric tilt about [001], at 46.4° (the tilt angle, which is 0° on (100))"]}, "boundary_energy_J_m2": {"r²SCAN": 1.622, "PBEsol": 1.806, "RPBE": 1.462}, "work_of_separation_J_m2": {"r²SCAN": 3.98, "PBEsol": 4.29, "RPBE": 3.11}, "agreement": "The methods agree on the sign of the boundary's energy, and span 21% of r²SCAN's value. The methods agree on the sign of the work of separation, and span 30% of r²SCAN's value.", "r²SCAN_form": {"about": "A bond joins atoms within 3.24 Å. An atom is disturbed if its nearest shells, of twelve or more atoms, lie, as a root mean square, over a tenth of the shortest bond from their places in either grain. A hole's radius is the distance from its middle to the nearest nucleus. Counts are for one boundary.", "excess_volume_A3_per_A2": 0.36, "repeat_in_coincidence_cells": 1, "repeat's_area_A2": 55.0, "the_boundary's_plane_is": "a glide plane", "disturbed_atoms_per_nm2": 32.7, "net_bonds_missing_per_nm2": 21.8, "bonds_cut_in_separation_per_nm2": 40.0, "shortest_distances_A": {"bicrystal": {"Rh–Rh": 2.34}, "bulk": {"Rh–Rh": 2.69}}, "roomiest_hole's_radius_A": {"bicrystal": 2.14, "bulk": 1.9}}, "r²SCAN_sites": {"about": "The 11 most disturbed of the boundary's unlike sites, and then the bulk's.", "columns": ["element", "height_over_the_boundary_A", "in_each_repeat", "bonds", "shortest_bond_A", "mean_bond_A", "voronoi_volume_A3", "bader_charge_e"], "rows": [["Rh", 0.57, 2, 12, 2.58, 2.81, 15.9, -0.02], ["Rh", 0.58, 2, 11, 2.52, 2.73, 14.7, -0.04], ["Rh", 0.54, 2, 10, 2.34, 2.64, 13.6, -0.02], ["Rh", 1.87, 2, 10, 2.52, 2.63, 14.3, 0.0], ["Rh", 0.98, 2, 10, 2.68, 2.72, 16.1, 0.01], ["Rh", 1.72, 2, 10, 2.34, 2.67, 14.6, 0.01], ["Rh", 1.22, 2, 11, 2.56, 2.71, 15.2, 0.03], ["Rh", 2.47, 2, 11, 2.64, 2.7, 14.9, -0.01], ["Rh", 2.28, 2, 11, 2.62, 2.68, 14.3, 0.0], ["Rh", 2.08, 2, 12, 2.54, 2.68, 13.6, 0.01], ["Rh", 3.3, 2, 12, 2.6, 2.71, 13.9, 0.0], ["Rh", "bulk", null, 12, 2.69, 2.69, 13.7, 0.0]]}, "r²SCAN_other_forms": [{"repeat_in_coincidence_cells": 1, "boundary_energy_J_m2": 1.659, "excess_volume_A3_per_A2": 0.37}, {"repeat_in_coincidence_cells": 2, "boundary_energy_J_m2": 1.662, "excess_volume_A3_per_A2": 0.37}], "r²SCAN_structure": {"about": "The relaxed bicrystal, in Cartesian Å. One boundary lies at z = 12.34, and the other at about 0.", "cell": [[3.801, 0.0, 0.0], [0.0, 14.472, 0.0], [0.0, 0.0, 24.682]], "atoms": ["Rh 1.90 5.30 0.54", "Rh 1.90 14.00 0.57", "Rh 0.00 9.55 0.58", "Rh 0.00 3.42 0.98", "Rh 1.90 7.77 1.22", "Rh 0.00 11.95 1.72", "Rh 1.90 1.76 1.87", "Rh 0.00 6.00 2.08", "Rh 1.90 10.23 2.28", "Rh 0.00 0.01 2.47", "Rh 1.90 4.22 2.83", "Rh 0.00 8.49 3.02", "Rh 1.90 12.74 3.30", "Rh 0.00 2.49 3.55", "Rh 1.90 6.75 3.80", "Rh 0.00 10.94 4.10", "Rh 1.90 0.73 4.30", "Rh 0.00 5.00 4.56", "Rh 1.90 9.22 4.82", "Rh 0.00 13.47 5.03", "Rh 1.90 3.23 5.29", "Rh 0.00 7.49 5.54", "Rh 1.90 11.74 5.78", "Rh 0.00 1.49 6.05", "Rh 1.90 5.74 6.29", "Rh 0.00 9.97 6.56", "Rh 1.90 14.22 6.80", "Rh 0.00 4.00 7.05", "Rh 1.90 8.23 7.31", "Rh 0.00 12.49 7.52", "Rh 1.90 2.24 7.78", "Rh 0.00 6.51 8.04", "Rh 1.90 10.76 8.24", "Rh 0.00 0.49 8.54", "Rh 1.90 4.75 8.79", "Rh 0.00 8.97 9.04", "Rh 1.90 13.22 9.32", "Rh 0.00 3.02 9.51", "Rh 1.90 7.23 9.87", "Rh 0.00 11.48 10.06", "Rh 1.90 1.23 10.27", "Rh 0.00 5.48 10.47", "Rh 1.90 9.76 10.63", "Rh 0.00 13.93 11.12", "Rh 1.90 3.81 11.36", "Rh 1.90 12.16 11.76", "Rh 0.00 7.71 11.78", "Rh 0.00 1.93 11.80", "Rh 1.90 9.17 12.89", "Rh 1.90 0.47 12.91", "Rh 0.00 4.92 12.93", "Rh 0.00 11.05 13.32", "Rh 1.90 6.70 13.56", "Rh 0.00 2.52 14.06", "Rh 1.90 12.72 14.21", "Rh 0.00 8.47 14.42", "Rh 1.90 4.24 14.62", "Rh 0.00 14.47 14.81", "Rh 1.90 10.25 15.17", "Rh 0.00 5.99 15.36", "Rh 1.90 1.73 15.64", "Rh 0.00 11.98 15.89", "Rh 1.90 7.73 16.14", "Rh 0.00 3.53 16.44", "Rh 1.90 13.74 16.64", "Rh 0.00 9.48 16.90", "Rh 1.90 5.25 17.16", "Rh 0.00 1.00 17.37", "Rh 1.90 11.24 17.63", "Rh 0.00 6.98 17.88", "Rh 1.90 2.74 18.12", "Rh 0.00 12.98 18.39", "Rh 1.90 8.73 18.64", "Rh 0.00 4.50 18.91", "Rh 1.90 0.26 19.15", "Rh 0.00 10.47 19.39", "Rh 1.90 6.24 19.65", "Rh 0.00 1.98 19.86", "Rh 1.90 12.23 20.12", "Rh 0.00 7.97 20.38", "Rh 1.90 3.71 20.59", "Rh 0.00 13.98 20.88", "Rh 1.90 9.72 21.13", "Rh 0.00 5.50 21.38", "Rh 1.90 1.25 21.66", "Rh 0.00 11.45 21.85", "Rh 1.90 7.24 22.21", "Rh 0.00 3.00 22.40", "Rh 1.90 13.24 22.61", "Rh 0.00 8.99 22.81", "Rh 1.90 4.71 22.97", "Rh 0.00 0.54 23.46", "Rh 1.90 10.66 23.70", "Rh 1.90 2.31 24.10", "Rh 0.00 6.77 24.12", "Rh 0.00 12.54 24.14"]}, "notes_on_the_results": {"doubts": ["In r²SCAN the cleaved cell is spin-polarised."]}, "run_times": ["search for the boundary's low forms, on the learned potential NEP89 (in LAMMPS) and the learned potential PET-MAD, 2 runs: 510 to 1,075 s each on 16 vCPUs (AMD EPYC, Intel Xeon).", "r²SCAN relaxation of the bulk, in our DFT code (1 atoms): 15 s on 16 vCPUs (AMD EPYC).", "r²SCAN relaxation of one form of the boundary, with single points of it and of the perfect crystal, in our DFT code, 3 runs (94 to 96 atoms): 369 to 530 s each on 16 vCPUs (AMD EPYC, Intel Xeon).", "r²SCAN relaxation of one form of the boundary, with single points of it and of the perfect crystal, in our DFT code, 2 runs (186 to 190 atoms): 632 to 805 s each on 32 vCPUs (AMD EPYC).", "r²SCAN single points of the bicrystal and the perfect crystal, in our DFT code, 2 runs (94 to 96 atoms): 989 to 3,159 s each on 16 vCPUs (AMD EPYC).", "search for the weakest cut, on the learned potential PET-MAD (96 atoms): 96 s on 16 vCPUs (AMD EPYC).", "r²SCAN relaxation and single point of the cleaved cell, in our DFT code, 2 runs (96 atoms): 5,398 to 8,760 s each on 32 vCPUs (AMD EPYC).", "PBEsol relaxation of the bulk, in our DFT code (1 atoms): 12 s on 16 vCPUs (AMD EPYC).", "PBEsol single points of the bicrystal and the perfect crystal, in our DFT code (96 atoms): 552 s on 16 vCPUs (AMD EPYC).", "PBEsol single point of the cleaved cell, in our DFT code (96 atoms): 366 s on 32 vCPUs (Intel Xeon).", "RPBE relaxation of the bulk, in our DFT code (1 atoms): 13 s on 16 vCPUs (AMD EPYC).", "RPBE single points of the bicrystal and the perfect crystal, in our DFT code (96 atoms): 848 s on 16 vCPUs (Intel Xeon).", "RPBE single point of the cleaved cell, in our DFT code (96 atoms): 424 s on 32 vCPUs (AMD EPYC).", "r²SCAN single points of the bicrystal and the perfect crystal, in our DFT code (186 atoms): 3,190 s on 32 vCPUs (AMD EPYC)."]}